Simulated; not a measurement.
{"formula": "Hf2CoZn", "space_group": "P4/mmm", "property": "magnetocrystalline anisotropy and orbital moments", "method": {"name": "r²SCAN with spin–orbit coupling, in the projected form, by second variation, summed by tetrahedra", "program": "dft", "known_error": "On 20 ferromagnetic metals in our tests, given their measured structures and orders, it had the measured easy direction for 16 and the anisotropy constant within a factor of two for 10, but another order can reverse its sign. r²SCAN has no unique form for spins that can tilt. On 60 random magnets with small cells, in the DFT code but with smearing, older PAW data and coarser k-meshes, the spin–orbit part in its multicollinear form, which we trust less, differed from the projected form's by a median of 21%, and had the other sign for 6. In the projected form, second variation came within 10% of self-consistent runs for 56 of the 58 of those that had both."}, "notes": ["With so heavy an element, second variation can be a third off a self-consistent result.", "The anisotropy is for 0 K, and includes the dipolar energy. We haven't tested the orbital moments against measurements.", "The remaining notes are on the crystal's structure and ground state.", "r²SCAN puts the magnetic metals Cr, Fe and Co too low in energy beside many of their compounds, so one that has been made can seem unstable, most of all where that element is among its competing phases.", "r²SCAN can give a metal moments that are too large, or that the real one lacks, and can choose the wrong order."], "values": {"anisotropy_constant_MJ_per_m3": 1.96, "anisotropy_energy_meV_per_magnetic_atom": 0.82, "easy_axis": "c", "direction_is_clear_of_the_k_point_error": true, "orbital_moments_μB": {"spins along c": {"Co": 0.075}, "spins along a": {"Co": 0.074}}}, "structure": {"cell": {"a": 3.21, "c": 6.54}, "sites": [["Hf", "2g", 0, 0, 0.2391], ["Co", "1c", 0.5, 0.5, 0], ["Zn", "1d", 0.5, 0.5, 0.5]], "relaxed_in": "r²SCAN", "starting_structure": "a calculated one from the Alexandria database"}, "ground_state": {"method": "r²SCAN", "program": "dft", "energy_above_hull_meV_per_atom": 29, "magnetic_order": "antiferromagnetic"}, "notes_on_the_results": {"notes": ["In the calculated order, spins are parallel out to 6.42 Å, and opposed in all of the Co–Co pairs at 6.54 Å and in none at 7.18 Å. The real crystal's pattern can be another.", "Spin–orbit coupling is added to the collinear state by second variation. In r²SCAN the spin moments within atomic spheres are Co ±1.56 μB.", "The easy axis is c. Spins at right angles to it, along a, cost 0.82 meV per magnetic atom more, so K = 1.96 MJ/m³, to within about 0.07 from the k-points and how they are summed.", "In meV per magnetic atom, the energy along a less that along c is made of +0.79 from spin–orbit coupling in second variation with smearing, +0.06 from removing the smearing and −0.02 from the dipolar fields between the atoms (without a sample's shape). Half the change in each element's spin–orbit energy is Hf +0.79, Co +0.06, Zn −0.04. That splits what two elements cause together equally between them, and would add up to the first part if second order were exact.", "Orbital moments are means over a site's atoms, projected on orthogonalised (Löwdin) atomic orbitals, in second variation, and positive where parallel to the atom's spin.", "The dipolar part is summed over the spin density of the run without spin–orbit coupling. It leaves out each atom's field on itself, taking an atom to be all the points that lie nearest to it.", "In its projected form, r²SCAN sees the spin density only along the direction that is being tested, so a tilt of the spins away from that direction has no exchange field.", "The finest k-mesh has 2,304 points. The directions' energies are summed on it by tetrahedra, which have no smearing but converge more slowly with the k-mesh. The density, the spin and orbital moments and the elements' shares have a Gaussian smearing of 0.1 eV. The PAW data and the cutoff, of 561 eV, are the defaults of the DFT code."]}, "run_times": {"this_property": ["r²SCAN single point (8 atoms, 288 k-points, spin-polarised): 32 s on 4 vCPUs (Intel Xeon).", "NumPy and SciPy, dipolar sum over the spin density: 4 s on 4 vCPUs (Intel Xeon).", "r²SCAN single point with force-theorem magnetic anisotropy, continued from the converged state (8 atoms, 288 k-points, 2,304-point k-mesh for the non-self-consistent bands, spin-polarised): 4.5 min on 4 vCPUs (Intel Xeon).", "Together these used 20 vCPU-minutes."]}}